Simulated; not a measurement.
{"formula": "Ba2CuO2I2", "space_group": "I4/mmm", "property": "relaxed structure and formation energy", "method": {"name": "r²SCAN+rVV10", "program": "dft", "known_error": "On layered crystals in our tests, it missed measured formation enthalpies by 0.08 eV per atom and volumes by 1.9% on average. Its competing phases and elements may have used any of our builds. Put on one zero, their energies agreed within 0.13 meV per atom in nine of ten, but about one magnetic run in fifty ended in another state."}, "notes": ["A learned potential took the relaxation's first steps, and DFT finished it. No distortion of lower symmetry was looked for, except any that an order of spins or orbitals brings, so the crystal may be unstable against one.", "The values with spin–orbit coupling rest on a further run, with no atom moved and the spins started along c. All the others leave it out.", "The hull is built from a list of measured and predicted phases of these elements, in the same method. Most of those were relaxed by a learned potential and then loosely by DFT, which in a few left the potential's cell as it was.", "In our tests the cohesive energies of 22 transition metals missed by 0.4 eV per atom on average, and a compound carries its elements' errors in proportion.", "The formation energy is relative to bcc Ba, fcc Cu, O₂ molecules and solid I₂.", "Our list of phases has no other structure of this formula, so none was compared.", "Its gap is called direct or indirect in the zone of the magnetic cell, which is twice as large as the crystal's primitive cell and folds its bands.", "Without a U, the gap in r²SCAN+rVV10 of a compound with moments on an open d shell can be several times too narrow.", "With spin–orbit coupling a gap in r²SCAN+rVV10 is usually too narrow, so it needn't be nearer the real one than the gap without.", "r²SCAN+rVV10 can choose the wrong magnetic order, or give one to a crystal that really has none."], "structure": {"cell": {"a": 4.145, "c": 20.514}, "sites": [["Ba", "4e", 0, 0, 0.4124], ["Cu", "2a", 0, 0, 0], ["O", "4c", 0, 0.5, 0], ["I", "4e", 0, 0, 0.176]], "relaxed_in": "r²SCAN+rVV10", "before_relaxation": {"source": "a calculated one from the Alexandria database", "space_group": "I4/mmm", "cell": {"a": 4.199, "c": 21.899}, "sites": [["Ba", "4e", 0, 0, 0.416], ["Cu", "2a", 0, 0, 0], ["O", "4c", 0, 0.5, 0], ["I", "4e", 0, 0, 0.1681]]}}, "values": {"formation_energy_eV_per_atom": -1.964, "energy_above_hull_meV_per_atom": 54, "cohesive_energy_eV_per_atom": 4.42, "band_gap_eV": 0.24, "gap_is_direct": false, "least_direct_gap_eV": 0.58, "density_g_per_cm3": 5.88, "volume_Å3_per_atom": 25.17, "magnetic_order": "antiferromagnetic", "kind_of_order_is_decided_in_this_method": true, "net_moment_μB_per_formula_unit": 0.0, "formation_energy_with_spin_orbit_eV_per_atom": -1.958, "band_gap_with_spin_orbit_eV": 0.0, "dimensions_of_bonding": 2, "is_polar": false, "nearest_neighbours_Å": {"Cu–O": 2.07, "Ba–O": 2.74, "Ba–I": 3.45}, "neighbours": {"Ba": "4 O at 2.74 Å, 4 Cu at 3.44 Å and 4 I at 3.45 Å [BaO₄I₄ square antiprism]", "Cu": "4 O at 2.07 Å [CuO₄ square]", "O": "2 Cu at 2.07 Å (180° apart) and 4 Ba at 2.74 Å", "I": "4 Ba at 3.45 Å"}, "shortest_distances_of_other_pairs_Å": {"Ba–Ba": 3.59}, "lowest_mixture_of_other_formulas": [{"formula": "Ba2OI2", "space_group": "Ibam", "share_of_atoms": 0.714, "formation_energy_eV_per_atom": -2.505, "structure_is_from": "the Materials Project"}, {"formula": "CuO", "space_group": "C2/c", "share_of_atoms": 0.286, "formation_energy_eV_per_atom": -0.803, "structure_is_from": "the Materials Project"}], "energy_above_that_mixture_meV_per_atom": 54}, "notes_on_the_results": {"notes": ["Through its 4 O and 4 I, Ba shares faces with 5 Ba, edges with 4 Cu, and corners with 8 Ba. Through its 4 O, Cu shares edges with 8 Ba, and corners with 4 Cu (Cu–O–Cu 180°).", "The strongest bonds, judged by their lengths, form layers, and the shortest contact between those is I–I at 4.22 Å.", "With spin–orbit coupling it has no gap, as the valence and conduction bands touch."]}, "run_times": {"relaxation_and_ground_state": ["The learned potential PET-MAD, first guess at the structure, which DFT may not use (7 atoms): 14 s on 4 vCPUs (AMD EPYC).", "r²SCAN+rVV10 single point, 9 runs: from 4 s (7 atoms, 144 k-points, light settings) to 13 s (14 atoms, 72 k-points, spin-polarised, light settings) on 4 vCPUs (AMD EPYC), summing to 73 s.", "r²SCAN+rVV10 single point, 2 runs (14 atoms, spin-polarised, light settings): 5 s (72 k-points) and 7 s (100 k-points) on 16 vCPUs (AMD EPYC).", "r²SCAN+rVV10 relaxation, 8 runs (spin-polarised): from 7 s (7 atoms, 243 k-points, 6 steps) to 16 s (7 atoms, 576 k-points, 5 steps) on 16 vCPUs (AMD EPYC), summing to 92 s.", "r²SCAN+rVV10 single point with band energies, 4 runs (14 atoms, spin-polarised): from 6 s (36 k-points, bands at 13 k-points) to 41 s (128 k-points, bands at 40 k-points) on 16 vCPUs (AMD EPYC), summing to 1.9 min.", "r²SCAN+rVV10+SOC single point with band energies (14 atoms, 36 k-points, bands at 13 k-points): 17 s on 16 vCPUs (AMD EPYC).", "Together these used 68 vCPU-minutes."]}}